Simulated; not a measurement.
{"series": "N2H4* + Cl* → NH2NH* + HCl* on Mo(110)", "what_changes": "the layer that covers the face", "about": "These values are gathered from the members' own records, and the series may have further members that aren't given here. A pair of members is compared in the methods that have both. The methods disagree on it if two put it in opposite orders, each by more than any stated margin, and it's otherwise too close to tell if one is within that margin. Signs are counted likewise. A percentage is null where the mean size is within the margin. Agreement between methods doesn't show that they're right.", "quantities": [{"quantity": "the top above the reactants, in eV", "methods_and_checks": ["Plane-wave PAW DFT. rev-vdW-DF2 made the structures and vibrations, from starts that learned potentials proposed, and r²SCAN+rVV10, optB88-vdW and RPBE are single points on those structures. optB88-vdW is close kin to rev-vdW-DF2, so their agreement shows little. RPBE has no dispersion, so it binds large fragments too weakly, to the slab and to each other. A star marks what is adsorbed. Energies are electronic, with no zero-point energy unless they say so. PET-MAD ran with D3 dispersion. A covered cell keeps its whole layer, and no barrier to getting through that is counted. Against 15 barriers of small molecules on Ru, Rh, Ir and NiAl, derived from measurements (three are those of functionals that match molecular beams, one of them RPBE), the mean absolute error was 0.41 eV (46% of the mean size) in rev-vdW-DF2, 0.50 (55%) in r²SCAN+rVV10, 0.35 (39%) in optB88-vdW and 0.16 (18%) in RPBE. On average rev-vdW-DF2 put the 7 from the gas 0.56 eV (77%) too low, the 5 splittings on the surface 0.29 eV (31%) too low and the 3 recombinations 0.28 eV (22%) too high. In rev-vdW-DF2, 29 differences between them of over 0.2 eV (0.87 on average) were 58% off, and 86% had the right sign. So rev-vdW-DF2 missed our pass mark (0.2 eV and 25%, with differences under 50% off and 85% right in sign). RPBE met it. Trends between faces are barely tested. No measured case had a halogen, a precursor or a large ligand, or was on Mo or a silicide. That check is of clean faces. Among spectators only two values were checked, water's binding among O on Ru and CO's barrier to burning among O on Rh (with 0.44 of a layer, against the measured 0.5), and the mean absolute error was 0.18 eV (20% of the mean size) in rev-vdW-DF2, 0.33 (37%) in r²SCAN+rVV10, 0.18 (21%) in optB88-vdW and 0.27 (30%) in RPBE. These are too few for a pass."], "members": [{"member": "none", "note": "On the lowest proposed path DFT couldn't converge this step's saddle, so the barrier is only an estimate, which may be too high or too low.", "r²SCAN+rVV10": 2.22, "optB88-vdW": 2.07, "RPBE": 1.99}, {"member": "Cl*, 6 in the cell, or 5.3 a nm²", "note": "Its own record lists doubts. ", "rev-vdW-DF2": 1.48, "r²SCAN+rVV10": 1.64, "optB88-vdW": 1.47, "RPBE": 1.1}, {"member": "Cl*, 10 in the cell, or 8.9 a nm²", "note": "Its own record lists doubts. ", "rev-vdW-DF2": 0.82, "r²SCAN+rVV10": 0.85, "optB88-vdW": 0.81, "RPBE": 0.33}]}]}